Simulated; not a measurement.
{"formula": "KLu5S8", "space_group": "C2/m", "property": "band gap", "method": {"name": "HSE06, without phonons or spin–orbit coupling, but for the values that name the coupling", "program": "dft", "known_error": "In our tests on 150 semiconductors to which it gave 1 to 4 eV, HSE06 missed the measured gap by 0.3 eV on average, and was up to about 1 eV too narrow in ionic ones."}, "notes": ["Coordinates of k are in the reciprocal axes of the conventional cell."], "structure": {"cell": {"a": 19.806, "b": 3.868, "c": 9.307, "beta": 104.48}, "sites": [["K", "2a", 0, 0, 0], ["Lu", "2d", 0, 0.5, 0.5], ["Lu", "4i", 0.1548, 0, 0.445], ["Lu", "4i", 0.2021, 0, 0.8412], ["S", "4i", 0.0785, 0, 0.646], ["S", "4i", 0.2714, 0, 0.3553], ["S", "4i", 0.3313, 0, 0.0034], ["S", "4i", 0.421, 0, 0.6976]], "relaxed_in": "r²SCAN+rVV10", "starting_structure": "a calculated one from the Open Quantum Materials Database"}, "values": {"band_gap_eV": 2.95, "gap_type": "indirect", "valence_top_at": "Γ", "conduction_bottom_at": "zone-boundary point k = (1, 0, 0)", "least_direct_gap_eV": 3.08, "least_direct_gap_at": "zone-boundary point k = (1, 0, 0)", "band_gap_with_spin_orbit_eV": 2.93}, "ground_state": {"method": "r²SCAN+rVV10", "program": "dft", "energy_above_hull_meV_per_atom": 27, "band_gap_eV": 2.34, "magnetic_order": "none"}, "notes_on_the_results": {"notes": ["The gap with spin–orbit coupling is HSE06's, less the 0.02 eV that the coupling takes from the gap in r²SCAN on this structure."]}, "run_times": {"this_property": ["HSE06 single point with band energies (14 atoms, 36 k-points, bands at 3 k-points): 21 s on 16 vCPUs (Intel Xeon).", "r²SCAN single point (14 atoms, 36 k-points): 12 s on 4 vCPUs (Intel Xeon).", "r²SCAN single point (14 atoms, 120 k-points): 11 s on 16 vCPUs (Intel Xeon).", "r²SCAN single point with band energies (14 atoms, 36 k-points, bands at 60 k-points): 7 s on 16 vCPUs (AMD EPYC).", "r²SCAN single point with band energies (14 atoms, 36 k-points, bands at 15 k-points): 24 s on 4 vCPUs (Intel Xeon).", "r²SCAN+SOC single point with band energies (14 atoms, 36 k-points, with a search for the band edges over many further k-points): 22 s on 16 vCPUs (AMD EPYC).", "Together these used 19 vCPU-minutes.", "Of these, the runs added for a study of the band edges with spin–orbit coupling (methods run: r²SCAN, r²SCAN+SOC) used 13 vCPU-minutes.", "A calculation may also rest on runs that weren't added for it."]}}